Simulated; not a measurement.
{"what": "Modifying a surface, as before an etch: added S, on bare Ru(0001)", "coverage": "4 S atoms in the cell, which is 5.3 per nm², or 1/3 for each (1×1) cell of the unreconstructed face", "series": "The coverage changes, through 1, 3, 4, 6, 9 and 12 in the cell.", "method": "Plane-wave PAW DFT in our DFT code, with a smooth cutoff centred on 570 eV, a shifted 4×4 mesh, a dipole correction, and Gaussian smearing of 0.2 eV, extrapolated to zero. Slabs and gases were relaxed in r²SCAN+rVV10. RPBE and rev-vdW-DF2 are single points on the r²SCAN+rVV10 structures and lattice, and of those only rev-vdW-DF2 has dispersion. The cell keeps the untreated lattice, so a modified layer can be strained. Energies have no zero-point, thermal or spin–orbit terms, and none is a barrier. Each slab's energy had a search for lower electronic states, spin-polarised ones included. Each gas is the lowest of a few shapes, in each functional's own lowest spin, which needn't be the measured ground state.", "starting_surface": "Ru₆₀, over 75.6 Å². The slab was cut from the bulk crystal, with 5 atomic layers. The lowest 2 are held at the bulk's places.", "search": "Basin hopping with short anneals, on the learned potentials PET-MAD-XS and PET-MAD-S (1.6), which have no spin, tried 8,745 structures, with the added atoms on the surface, in its bonds and beneath it. The lowest structures with other added elements were also tried here, first on a learned potential. The surface's own atoms could move, but none was added or lost. A structure didn't count if a molecule had come off, if two like added atoms had bonded, if one lay among the held atoms, or if it stood over 6 Å above the starting top. DFT calculated 16 of them and relaxed 5, with PET-MAD-S choosing the optimiser's steps. DFT ranked them without spin, apart from the few that had a search for lower states. The lowest in this cell needn't be the real surface's form, nor one that it can reach.", "known_errors": "This kind's check against measurements passed for structures, and missed for energies and levels. In r²SCAN+rVV10, 25 bond lengths of adatoms on metals, Si and Ge were off by a mean 1.3% (0.03 Å), and the commonest site was right in all 30 layers, though for I on Ni(100) the lowest structure was a rebuilt one, and not the measured overlayer. It overbound H, O, Cl and I on metals by a mean 12% of the bond to the free atom (0.41 eV in 14 cases, against a mark of 8%), and by 28% in the four with a halogen. On those 14, rev-vdW-DF2 erred by 12% and RPBE by 5%. They take the lowest calculated coverage, which can be below the measured one. In r²SCAN+rVV10, eight changes of a work function, ionisation energy or electron affinity were off by a mean 38% (0.51 eV, against a mark of 25%), and 11 of 12 measured signs were right. The largest error was 87% (2.6 eV), for O on diamond, where the search found a rebuilt layer that the real surface needn't have. Against nine measured enthalpies of reactions among main-group gases, the bare electronic energies were off by a mean 2% (0.16 eV) in r²SCAN+rVV10, 8% in RPBE, 5% in rev-vdW-DF2 and 2% in HSE06. Against four of tungsten's fluorides, which also lack spin–orbit coupling, r²SCAN+rVV10 overbound by a mean 7% (0.9 eV). Removal energies haven't been checked against measurements, and aren't etch rates. They can jump by several eV between coverages, with how well the hole heals. Of about 1,600 whose remaining atoms another calculation also reached, a fifth were over 10% lower with the rest in its lowest known form. RPBE's removal energies can be far below the others'. In one test each on Si, TiN and HfO₂, relaxing the slabs in RPBE at its own volume raised them by 1, 5 and 19% (up to 0.65 eV), which closed under a fifth of that difference. A second search, twice as hard and from another seed, ended over 0.05 eV a cell above or below the first in 3 of 78 plain overlayers, and in 33 of 76 rebuilt layers. Those 33 differed by a median 3% of the mean reaction energy (0.04 eV), and four by over 10%. On the same structures and one k-point, VASP differed from our DFT code by a mean 0.7% in both 173 reaction energies (0.01 eV) and 100 removal energies (0.03 eV). We relaxed two coverages of N on this face again in r²SCAN+rVV10, on a slab with two more free layers. That raised their mean energies from N₂ by 7 and 18% (0.10 and 0.03 eV), and moved their changes of the work function by under 10%.", "lowest_structure_in_r²SCAN+rVV10": "The added atoms lie on the surface, and break none of its back bonds.", "reaction_energies_eV (negative is downhill)": [{"reaction": "1/2 S₂(g) → S(surface)", "mean_from_the_starting_surface": {"r²SCAN+rVV10": -3.49, "RPBE": -2.75, "rev-vdW-DF2": -3.32}, "methods_on_its_sign": "they agree", "mean_from_3_to_4_in_the_cell": {"r²SCAN+rVV10": -2.95, "RPBE": -2.33, "rev-vdW-DF2": -2.91}}, {"reaction": "S(g) → S(surface)", "mean_from_the_starting_surface": {"r²SCAN+rVV10": -5.92, "RPBE": -5.09, "rev-vdW-DF2": -5.78}, "methods_on_its_sign": "they agree"}, {"reaction": "H₂S(g) → S(surface) + H₂(g)", "mean_from_the_starting_surface": {"r²SCAN+rVV10": -2.67, "RPBE": -1.99, "rev-vdW-DF2": -2.55}, "methods_on_its_sign": "they agree"}], "taking_off_an_atom": {"about": "The energy to take one atom of the surface into the gas, alone or with ligands from within 5 Å. PET-MAD-S ranked up to 12 unlike atoms that have enough within that reach, mostly with only their own and the nearest others, and DFT relaxed what the easiest of those left behind. That had no further search, so each value is an upper bound on its reaction's energy in this cell. A lone atom was taken from a modified site. Bonds and moves are net changes, since a like atom can drop into the hole. Only these products were tried.", "from_this_surface": [{"leaves_as": "Ru(g)", "its_unpaired_electrons_in_r²SCAN+rVV10": 4, "energy_eV": {"r²SCAN+rVV10": 8.62, "RPBE": 7.65, "rev-vdW-DF2": 9.01}, "methods_on_the_sign": "they agree", "bonds_cut": {"Ru–Ru": 9, "Ru–S": 1}, "atoms_tried": 3, "largest_move_of_the_rest_Å": 0.39}], "from_the_starting_surface": [{"leaves_as": "Ru(g)", "its_unpaired_electrons_in_r²SCAN+rVV10": 4, "energy_eV": {"r²SCAN+rVV10": 8.33, "RPBE": 7.4, "rev-vdW-DF2": 8.71}, "methods_on_the_sign": "they agree", "bonds_cut": {"Ru–Ru": 9}, "atoms_tried": 1, "largest_move_of_the_rest_Å": 0.05}]}, "the_modified_layer": {"about": "All in r²SCAN+rVV10, as means over each group. For the surface's own atoms, two numbers are the values before and after the modification. Bonds are judged by distance. A back bond joins two of the starting surface's atoms, other than H and terminal groups, and counts as broken once it's 25% longer or another atom has gone into it. ICOHP (more negative for a stronger covalent bond, and not a bond energy) and the bond order ICOBI come from our DFT code's own, still provisional projection, and compare only between bonds of the same elements. Bader's charges are left out where their basins are in doubt. Löwdin's depend on the projection, and show only trends.", "added_atoms": [{"atoms": "2 S, bonded to 3 Ru, in an fcc hollow", "height_over_those_Å": 1.75, "Bader_charge_e": -0.47, "Löwdin_charge_e": -0.21, "S–Ru": {"length_Å": 2.321, "ICOHP_eV": -3.18, "ICOBI": 0.55}}, {"atoms": "2 S, bonded to 3 Ru, in an hcp hollow", "height_over_those_Å": 1.68, "Bader_charge_e": -0.46, "Löwdin_charge_e": -0.18, "S–Ru": {"length_Å": 2.308, "ICOHP_eV": -3.29, "ICOBI": 0.55}}], "lowest_and_highest_added_atom_over_the_starting_top_Å": [1.71, 1.78], "mean_distance_to_the_nearest_like_added_atom_Å": {"S": 4.14}, "the_surface's_atoms": [{"atoms": "12 Ru, bonded to 1 S of the added atoms", "rise_Å": 0.03, "Bader_charge_e": [-0.06, 0.13], "change_of_Löwdin_charge_e": 0.11, "back_bonds_an_atom": {"before": 9.0, "kept": 9.0}, "kept_back_bonds": {"to": "Ru", "length_Å": [2.656, 2.667], "ICOHP_eV": [-1.57, -1.46], "ICOBI": [0.358, 0.32]}}], "broken_back_bonds_in_the_cell": 0}, "levels_eV": {"work_function_before_and_after": {"r²SCAN+rVV10": [5.08, 5.47], "RPBE": [4.8, 5.21], "rev-vdW-DF2": [5.23, 5.49]}, "its_change": {"r²SCAN+rVV10": 0.39, "RPBE": 0.41, "rev-vdW-DF2": 0.26}}, "other_structures": {"others_that_r²SCAN+rVV10_relaxed_to_within_0.01_to_0.2_eV_a_cell": 2, "some_with_other_sites_or_bonds (which needn't be the next lowest)": [{"r²SCAN+rVV10_energy_above_this_one_eV_a_cell": 0.03, "added_atoms": "4 S bonded to 3 Ru, in an hcp hollow. Broken bonds of the surface's own: 0."}, {"r²SCAN+rVV10_energy_above_this_one_eV_a_cell": 1.88, "added_atoms": "4 S bonded to 3 Ru. Broken bonds of the surface's own: 24. New ones: 24."}]}, "structure": {"about": "Relaxed in r²SCAN+rVV10, in Cartesian Å, and without its 36 deepest atoms.", "cell": [[9.343, 0.0, 0.0], [-4.671, 8.091, 0.0], [0.0, 0.0, 28.0]], "added": ["S -2.36 6.70 12.22", "S 4.65 2.66 12.22", "S -0.76 1.38 12.16", "S 1.57 5.42 12.16"], "others": ["Ru -1.58 8.04 10.50", "Ru 5.42 4.00 10.50", "Ru 0.79 6.79 10.48", "Ru 3.15 5.43 10.48", "Ru 0.81 1.38 10.48", "Ru -1.55 2.75 10.48", "Ru 0.78 4.06 10.48", "Ru 7.79 0.01 10.48", "Ru 5.40 1.34 10.46", "Ru 5.47 6.69 10.46", "Ru -1.61 5.39 10.46", "Ru 3.14 2.65 10.46", "Ru -0.77 6.75 8.40", "Ru 1.56 0.01 8.40", "Ru 3.89 4.05 8.40", "Ru 6.23 2.70 8.40", "Ru 1.56 5.39 8.40", "Ru 8.56 1.35 8.40", "Ru -0.77 4.04 8.37", "Ru 1.54 2.70 8.37", "Ru 1.57 8.08 8.37", "Ru 3.88 6.75 8.37", "Ru 3.89 1.35 8.36", "Ru 6.23 5.39 8.36"]}, "run_times": ["r²SCAN+rVV10 relaxation of the starting surface in our DFT code, with other functionals' single points (60 atoms): 1,466 s on 16 vCPUs (AMD EPYC).", "r²SCAN+rVV10 relaxations of a gas in our DFT code, with other functionals' single points, 5 runs (1 to 3 atoms): 29 to 671 s each on 8 vCPUs (AMD EPYC).", "relaxations with the treatment undone, on the learned potential PET-MAD-S (1.6): 20 s on 32 vCPUs (Intel Xeon).", "r²SCAN+rVV10 relaxations of the surfaces that products leave behind, in our DFT code, with other functionals' single points, 2 runs (59 to 63 atoms): 719 to 1,127 s each on 32 vCPUs (AMD EPYC).", "basin hopping on the learned potentials PET-MAD-XS and PET-MAD-S (1.6), 2 runs (64 atoms): 372 to 677 s each on 16 vCPUs (AMD EPYC).", "r²SCAN+rVV10 relaxations of a coverage's candidates in our DFT code, with other functionals' single points (64 atoms): 2,734 s on 32 vCPUs (AMD EPYC).", "relaxations with a learned potential, and not DFT (64 atoms): 1 s on one shared H100."]}